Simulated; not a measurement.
{"material": "amorphous SiO₂/largely crystalline HfO₂ with an oxide layer of 75% Ga and 25% La", "family": "dipole layers between amorphous silica and largely crystalline hafnia", "design": {"dopant": "Ga", "codopant": "La", "share": 25}, "added_cations_1e14_per_cm2": {"Ga": 5.44, "La": 1.81}, "method": "Learned potentials made this structure. NEP89 quenched the two films, and PET-MAD relaxed them, and then, with every mass set to 25 u, melted the middle of the stack at 5000 K, held it at 3200 K for 4.5 ps, cooled it to 1400 K in 9 ps and then to 100 K, and relaxed it. r²SCAN at 500 eV (PAW, Γ point, dipole correction) then relaxed it for up to 12 steps, towards 0.12 eV/Å. Atoms tagged 0 stayed where the potentials put them, and those tagged 2 moved as one body. The undoped stacks' and crystalline oxides' values were calculated beforehand in the DFT code, with the same PAW files. A threshold shift is the vacuum step of a blank, which is the same stack with a layer of HfO₂, less this stack's.", "check_against_measurements": "This method missed its check: for six elements, differences between mean shifts were 0.32 V off, where 0.25 was allowed and predicting no change gives 0.44. That supports a large change's direction, and not its size. The other quantities are unchecked. No measured shift was compared for Ga.", "limits": "There is no silicon channel, gate metal or fixed charge, and the layer was put at the interface by hand. The potentials have no explicit long-range electrostatics. PET-MAD's energies favour large dipoles more than r²SCAN's do, so it probably exaggerates differences between layers. The slab's free faces can set its gap. The melt's height is fixed by an assumed volume for each oxide, which the added thickness mostly repeats.", "note": "This is one small glass. Its step scatters from glass to glass by 0.6 to 1.2 V, depending on the layer, so only the mean of many is a prediction. A state's shares are as the DFT code divides it among the atoms, and another division would give other shares.", "zero_of_the_shifts": "The blank only adds HfO₂ to HfO₂, which should shift nothing, yet its vacuum step lies 0.26 ± 0.05 V from that of the stack with no layer, for an unknown cause. So the zero of these shifts is unsure by about that much, and those from the blank were mostly more negative than the measured ones. This layer's mean shift is negative from the blank and positive from the stack with no layer, so the calculation doesn't show which way it moves a threshold.", "threshold_shift_of_all_cells_V": {"mean": -0.151, "standard_error": 0.07, "cells": 128, "mean_from_the_stack_with_no_layer": 0.114}, "r2SCAN": {"vacuum_step_hafnia_less_silica_eV": -1.23, "slab_gap_eV": 4.327, "highest_filled_state_shares": {"Si": 0.01, "O": 0.95, "Hf": 0.02, "Ga": 0.01, "La": 0.0}, "lowest_empty_state_shares": {"Si": 0.01, "O": 0.41, "Hf": 0.53, "Ga": 0.04, "La": 0.01}, "threshold_shift_V": -0.635, "largest_force_left_eV_per_angstrom": 0.092, "dopants": {"Ga": {"effective_coordination_number": 4.1, "oxygen_bond_angstrom": 1.88, "share_of_its_oxygens_on_Si": 0.52, "share_of_its_oxygens_on_Hf": 0.52}, "La": {"effective_coordination_number": 5.91, "oxygen_bond_angstrom": 2.451, "share_of_its_oxygens_on_Si": 0.54, "share_of_its_oxygens_on_Hf": 0.92}}, "Si_O_Si_bridges": 38, "oxygens_on_one_Si": 20, "O_O_bonds": 0}, "structure_from_the_learned_potentials": {"cell_angstrom": [10.5, 10.5, 29.0], "elements": "Si O O O O Si O Si O O O O O O O O Si O O O O Si Si O Si Si Si Si O O O O O O O O O Si O O O Si Si O O O Si O Si Si Si Si O O Si O O O O O O O Si Si O O Si Si O Si O O O O O O O Hf O O O O O O Hf Hf Hf Hf Hf Hf Hf O O Hf Hf Hf Hf Hf Hf Hf Hf Hf Hf O O O O O Hf O O O Hf O O Hf O O O O O O O O O O O O O Hf O O Hf O O O O O Hf O O O O O O O Ga Ga O O O Ga Ga O O O Ga O La O Ga La O O", "tags": "00000110011001011111111110001000100000011011111001110100100101001111111022111212111212111222212111111221221221112122111222122212221122221112211211111111111111111111", "positions_angstrom": [[9.438, 1.567, 7.42], [3.667, 6.087, 7.579], [10.252, 8.343, 5.799], [7.912, 2.169, 7.573], [0.241, 3.894, 8.701], [10.067, 7.067, 11.963], [5.001, 2.656, 14.319], [0.986, 3.529, 7.328], [6.335, 0.138, 7.334], [6.238, 6.564, 12.201], [4.374, 0.694, 10.697], [3.45, 8.221, 9.103], [4.907, 9.695, 5.443], [0.348, 10.248, 11.313], [9.073, 8.654, 8.299], [7.481, 1.749, 13.795], [0.469, 5.233, 16.135], [5.895, 2.524, 11.825], [1.7, 5.406, 9.999], [0.17, 5.804, 17.701], [2.961, 9.391, 11.875], [5.982, 7.252, 10.758], [6.377, 2.803, 13.346], [1.981, 3.784, 12.68], [0.096, 5.251, 9.721], [6.342, 1.71, 7.69], [2.511, 9.424, 8.513], [1.383, 8.343, 6.003], [8.683, 2.221, 16.35], [2.467, 2.821, 7.45], [5.47, 8.047, 7.383], [5.261, 2.635, 6.873], [6.89, 4.338, 13.453], [9.355, 0.16, 6.639], [1.267, 4.969, 6.654], [10.402, 2.577, 6.564], [9.43, 6.233, 9.039], [3.481, 10.419, 5.854], [10.253, 1.352, 8.814], [1.894, 0.019, 9.471], [5.044, 6.435, 9.726], [2.72, 5.62, 6.333], [4.797, 9.91, 16.465], [10.053, 5.542, 11.321], [6.01, 2.006, 9.244], [5.445, 8.736, 11.113], [1.307, 2.309, 12.785], [7.583, 8.795, 6.054], [6.082, 9.27, 6.519], [5.027, 2.178, 10.503], [4.467, 9.902, 11.645], [8.773, 7.626, 9.478], [2.229, 6.995, 5.569], [1.077, 7.687, 11.959], [9.071, 9.065, 6.71], [2.196, 9.582, 5.284], [5.202, 10.352, 13.035], [1.453, 8.596, 7.609], [3.56, 4.339, 5.666], [7.216, 7.463, 9.757], [3.37, 10.364, 7.495], [9.324, 8.074, 10.906], [4.518, 7.212, 8.392], [3.714, 2.834, 6.353], [9.033, 10.097, 14.752], [6.65, 6.674, 14.777], [1.376, 9.269, 12.176], [6.032, 5.711, 13.617], [1.109, 2.124, 11.061], [0.666, 0.836, 10.114], [3.908, 3.304, 10.273], [3.457, 1.497, 5.423], [0.288, 9.833, 21.689], [3.792, 2.059, 21.898], [8.838, 7.761, 16.234], [2.225, 5.915, 19.362], [8.802, 0.43, 18.994], [7.291, 0.587, 23.278], [5.51, 3.41, 20.069], [7.286, 9.833, 21.691], [2.456, 1.265, 13.376], [5.573, 5.76, 18.967], [0.974, 0.852, 18.706], [5.538, 6.994, 23.709], [7.334, 4.674, 19.538], [3.79, 0.586, 23.277], [10.308, 8.34, 15.068], [7.219, 9.604, 19.572], [9.051, 7.235, 18.227], [2.039, 8.424, 22.174], [9.04, 3.178, 22.194], [9.037, 4.552, 23.663], [2.04, 1.737, 23.713], [0.172, 9.858, 19.57], [5.539, 8.424, 22.174], [1.981, 2.343, 17.911], [4.03, 4.54, 15.726], [5.425, 2.135, 18.312], [6.182, 6.679, 16.891], [3.839, 4.779, 19.571], [3.92, 10.005, 19.634], [7.288, 5.844, 23.288], [3.788, 5.844, 23.288], [5.432, 8.688, 20.12], [9.038, 6.993, 23.709], [5.538, 9.798, 23.641], [9.068, 5.859, 19.787], [2.037, 4.552, 23.662], [5.54, 3.176, 22.194], [1.215, 9.268, 16.203], [4.49, 5.37, 13.955], [7.314, 3.079, 18.206], [0.288, 5.843, 23.287], [4.192, 6.301, 16.63], [3.787, 4.584, 21.709], [0.29, 0.587, 23.277], [8.958, 8.595, 20.085], [6.075, 4.492, 16.175], [0.91, 6.664, 15.452], [0.288, 4.585, 21.707], [5.539, 4.552, 23.662], [7.289, 4.586, 21.708], [0.178, 8.371, 18.303], [0.289, 2.062, 21.898], [9.042, 9.796, 23.642], [2.038, 6.993, 23.707], [7.153, 8.067, 18.223], [3.789, 7.307, 21.892], [0.288, 7.307, 21.89], [9.039, 8.423, 22.174], [2.138, 9.006, 19.964], [9.053, 3.333, 20.056], [2.041, 3.176, 22.194], [9.04, 1.736, 23.716], [7.289, 7.307, 21.891], [7.291, 2.062, 21.899], [10.486, 2.055, 13.633], [1.991, 1.646, 16.107], [0.327, 4.691, 19.535], [5.542, 1.736, 23.716], [2.04, 9.799, 23.642], [3.913, 3.597, 17.792], [1.939, 4.451, 16.189], [3.784, 9.832, 21.689], [1.073, 9.557, 13.737], [5.527, 0.818, 16.773], [9.08, 1.468, 14.685], [9.068, 2.14, 18.339], [3.747, 10.256, 15.233], [0.12, 3.25, 18.102], [5.818, 8.751, 15.979], [1.847, 0.116, 15.152], [2.451, 4.069, 10.948], [9.603, 4.612, 15.571], [5.876, 0.614, 19.51], [3.566, 1.313, 18.843], [4.186, 1.08, 13.985], [2.068, 3.447, 19.977], [7.218, 8.919, 14.093], [9.376, 7.429, 13.383], [7.984, 4.025, 16.358], [2.195, 7.528, 17.546], [3.965, 9.26, 17.711], [7.831, 5.561, 17.593]]}, "structure_after_r2SCAN": {"cell_angstrom": [10.5, 10.5, 29.0], "elements": "Si O O O O Si O Si O O O O O O O O Si O O O O Si Si O Si Si Si Si O O O O O O O O O Si O O O Si Si O O O Si O Si Si Si Si O O Si O O O O O O O Si Si O O Si Si O Si O O O O O O O Hf O O O O O O Hf Hf Hf Hf Hf Hf Hf O O Hf Hf Hf Hf Hf Hf Hf Hf Hf Hf O O O O O Hf O O O Hf O O Hf O O O O O O O O O O O O O Hf O O Hf O O O O O Hf O O O O O O O Ga Ga O O O Ga Ga O O O Ga O La O Ga La O O", "tags": "00000110011001011111111110001000100000011011111001110100100101001111111022111212111212111222212111111221221221112122111222122212221122221112211211111111111111111111", "positions_angstrom": [[9.438, 1.567, 7.42], [3.667, 6.087, 7.579], [10.252, 8.343, 5.799], [7.912, 2.169, 7.573], [0.241, 3.894, 8.701], [10.038, 7.023, 11.921], [5.024, 2.635, 14.27], [0.986, 3.529, 7.328], [6.335, 0.138, 7.334], [6.355, 6.496, 12.092], [4.375, 0.636, 10.606], [3.45, 8.221, 9.103], [4.907, 9.695, 5.443], [0.319, 10.191, 11.232], [9.073, 8.654, 8.299], [7.475, 1.674, 13.642], [0.491, 5.246, 15.993], [5.817, 2.512, 11.78], [1.699, 5.438, 9.959], [0.186, 5.811, 17.556], [2.962, 9.324, 11.771], [5.994, 7.208, 10.694], [6.376, 2.764, 13.272], [1.987, 3.786, 12.627], [0.094, 5.246, 9.706], [6.342, 1.71, 7.69], [2.511, 9.424, 8.513], [1.383, 8.343, 6.003], [8.705, 2.232, 16.18], [2.467, 2.821, 7.45], [5.47, 8.047, 7.383], [5.261, 2.635, 6.873], [6.953, 4.278, 13.373], [9.355, 0.16, 6.639], [1.267, 4.969, 6.654], [10.402, 2.577, 6.564], [9.43, 6.233, 9.039], [3.481, 10.419, 5.854], [10.253, 1.352, 8.814], [1.904, 0.039, 9.446], [5.005, 6.395, 9.716], [2.72, 5.62, 6.333], [4.84, 9.882, 16.306], [10.044, 5.491, 11.297], [6.01, 2.008, 9.233], [5.475, 8.686, 11.096], [1.324, 2.303, 12.709], [7.583, 8.795, 6.054], [6.082, 9.27, 6.519], [4.979, 2.144, 10.452], [4.464, 9.859, 11.574], [8.73, 7.608, 9.447], [2.229, 6.995, 5.569], [1.039, 7.649, 11.814], [9.071, 9.065, 6.71], [2.196, 9.582, 5.284], [5.204, 10.336, 12.948], [1.453, 8.596, 7.609], [3.56, 4.339, 5.666], [7.162, 7.434, 9.619], [3.37, 10.364, 7.495], [9.189, 8.015, 10.923], [4.518, 7.212, 8.392], [3.714, 2.834, 6.353], [9.035, 10.07, 14.591], [6.686, 6.649, 14.64], [1.373, 9.217, 12.069], [6.092, 5.658, 13.503], [1.089, 2.106, 11.024], [0.66, 0.824, 10.091], [3.85, 3.253, 10.208], [3.457, 1.497, 5.423], [0.311, 9.856, 21.513], [3.815, 2.082, 21.721], [8.82, 7.766, 16.108], [2.259, 5.912, 19.19], [8.827, 0.432, 18.806], [7.314, 0.61, 23.102], [5.525, 3.407, 19.895], [7.31, 9.856, 21.515], [2.487, 1.249, 13.247], [5.597, 5.749, 18.799], [0.989, 0.864, 18.516], [5.562, 7.017, 23.533], [7.36, 4.671, 19.371], [3.813, 0.609, 23.1], [10.313, 8.362, 15.0], [7.241, 9.618, 19.4], [9.063, 7.244, 18.089], [2.062, 8.448, 21.997], [9.063, 3.201, 22.017], [9.06, 4.575, 23.486], [2.063, 1.76, 23.537], [0.2, 9.867, 19.386], [5.562, 8.447, 21.997], [2.006, 2.357, 17.738], [4.054, 4.534, 15.581], [5.452, 2.132, 18.135], [6.208, 6.682, 16.737], [3.866, 4.771, 19.397], [3.947, 10.016, 19.46], [7.311, 5.867, 23.112], [3.812, 5.867, 23.111], [5.459, 8.707, 19.955], [9.061, 7.016, 23.532], [5.561, 9.821, 23.464], [9.083, 5.857, 19.641], [2.06, 4.575, 23.486], [5.563, 3.199, 22.018], [1.214, 9.316, 16.097], [4.541, 5.328, 13.785], [7.341, 3.07, 18.046], [0.312, 5.866, 23.11], [4.217, 6.308, 16.449], [3.81, 4.607, 21.532], [0.313, 0.61, 23.1], [8.982, 8.612, 19.912], [6.096, 4.493, 16.033], [0.943, 6.685, 15.329], [0.311, 4.608, 21.531], [5.562, 4.575, 23.486], [7.312, 4.609, 21.531], [0.193, 8.368, 18.135], [0.312, 2.085, 21.722], [9.065, 9.82, 23.465], [2.061, 7.016, 23.531], [7.159, 8.064, 18.084], [3.812, 7.33, 21.716], [0.311, 7.33, 21.714], [9.062, 8.446, 21.998], [2.16, 9.021, 19.781], [9.073, 3.332, 19.887], [2.064, 3.199, 22.017], [9.063, 1.759, 23.539], [7.312, 7.33, 21.714], [7.314, 2.085, 21.723], [10.513, 2.012, 13.556], [2.076, 1.661, 15.938], [0.35, 4.698, 19.365], [5.565, 1.759, 23.54], [2.063, 9.822, 23.466], [3.944, 3.595, 17.612], [1.951, 4.452, 16.069], [3.807, 9.855, 21.512], [1.104, 9.509, 13.628], [5.573, 0.79, 16.614], [9.07, 1.434, 14.543], [9.092, 2.147, 18.161], [3.756, 10.22, 15.112], [0.133, 3.257, 17.936], [5.861, 8.736, 15.799], [1.862, 0.12, 15.012], [2.467, 4.117, 10.91], [9.624, 4.642, 15.415], [5.894, 0.624, 19.341], [3.593, 1.316, 18.652], [4.2, 1.069, 13.899], [2.093, 3.452, 19.799], [7.239, 8.884, 13.892], [9.4, 7.391, 13.351], [8.013, 4.041, 16.191], [2.229, 7.528, 17.388], [4.032, 9.227, 17.562], [7.862, 5.562, 17.438]]}, "run_times": ["melt and quench of 2 cells with the learned potential PET-MAD, 64 runs (164 atoms): 2,254 to 5,695 s each on 4 vCPUs (AMD EPYC, Intel Xeon).", "r²SCAN relaxation, 128 runs (164 atoms): 129 to 1,368 s each on 16 vCPUs (AMD EPYC, Intel Xeon).", "HSE06 single point, 4 runs (164 atoms): 398 to 776 s each on 16 vCPUs (AMD EPYC)."]}